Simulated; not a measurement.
{"formula": "BaCN2", "space_group": "R-3c", "property": "phonon spectrum", "method": {"name": "harmonic phonons by finite displacements in r²SCAN", "program": "Our DFT code for the forces and phonopy 4.13 for the interpolation, with our own scripts for the force constants and sums", "known_error": "In our tests of r²SCAN, 11 of 136 crystals with a measured structure had an imaginary mode, and in 7 crystals whose lowest mode was at 20i to 73i cm⁻¹, VASP's lay within 9 cm⁻¹ of it."}, "notes": ["The force constants are from frozen waves at 4 distinct wavevectors, on a superlattice that is at least 15 Å across.", "The LO–TO splitting is from Born charges and ε∞ found by perturbation theory in our DFT code with r²SCAN.", "The optical frequencies at Γ are without the shift of the longitudinal modes.", "The zone's boundary is listed only where a wave doubles the cell.", "The dispersion's lines are in the reciprocal axes of the conventional cell, and run from Γ up to the wave that doubles the primitive cell. A point with * is interpolated, which is least sure for the lowest branches, and can make a real mode imaginary. At ζ = 0 the longitudinal modes have their shift for that direction.", "A negative frequency is an imaginary one.", "Wavevectors q are in the reciprocal axes of the conventional cell. After ≡ comes the shortest equivalent one.", "The remaining notes are on the crystal's structure and ground state.", "A real form can lie above another if it is made at high pressure or temperature. DFT can also misrank two forms, as r²SCAN puts rutile above anatase, and hcp Co above bcc.", "The gap in r²SCAN is typically 20 to 30% too narrow, by our tests."], "caution": "Some of these results are doubtful; see the notes after them.", "structure": {"cell": {"a": 14.879, "c": 7.522}, "sites": [["Ba", "18e", 0.2084, 0, 0.25], ["C", "18e", 0.783, 0, 0.25], ["N", "36f", 0.0465, 0.2392, 0.8931]], "relaxed_in": "r²SCAN", "starting_structure": "a calculated one from the Materials Project"}, "values": {"has_imaginary_modes": true, "most_imaginary_frequency_cm-1": -33, "most_imaginary_at": "Γ", "highest_frequency_cm-1": 2090, "optical_frequencies_at_gamma_cm-1": [-33, 32, 51, 51, 64, 64, 65, 65, 67, 82, 82, 88, 95, 114, 114, 117, 138, 145, 145, 156, 156, 159, 160, 160, 166, 166, 169, 173, 173, 181, 189, 189, 190, 201, 208, 208, 217, 221, 221, 248, 251, 251, 273, 273, 278, 660, 662, 663, 663, 663, 663, 671, 671, 671, 671, 672, 673, 1290, 1290, 1290, 1290, 1290, 1291, 1984, 2014, 2014, 2032, 2036, 2036], "highest_longitudinal_frequency_at_gamma_cm-1": 2090, "frequencies_at_zone_boundary_cm-1": {"q = (0, 1/2, 1) ≡ (1/2, 1/2, 0)": [9, 19, 23, 35, 44, 56, 58, 60, 66, 71, 76, 81, 81, 82, 84, 90, 97, 100, 132, 135, 138, 145, 148, 154, 155, 161, 162, 167, 167, 172, 176, 181, 185, 191, 191, 204, 211, 214, 215, 222, 228, 239, 246, 258, 262, 269, 273, 289, 661, 661, 663, 663, 664, 664, 671, 671, 671, 672, 673, 673, 1290, 1290, 1290, 1290, 1290, 1291, 1995, 2000, 2020, 2035, 2036, 2049], "q = (1/2, 0, 1/2)": [24, 24, 29, 29, 36, 36, 65, 65, 78, 78, 86, 86, 110, 110, 113, 113, 128, 128, 132, 132, 141, 141, 149, 149, 154, 154, 165, 165, 168, 168, 183, 183, 185, 185, 204, 204, 208, 208, 221, 221, 230, 230, 257, 257, 269, 269, 273, 273, 662, 662, 663, 663, 664, 664, 671, 671, 672, 672, 672, 672, 1289, 1289, 1289, 1289, 1290, 1290, 2013, 2013, 2048, 2048, 2064, 2064], "q = (0, 0, 3/2) ≡ (0, 1, 1/2)": [27, 27, 48, 48, 48, 48, 74, 74, 74, 74, 77, 77, 109, 109, 117, 117, 117, 117, 136, 136, 151, 151, 151, 151, 155, 155, 167, 167, 167, 167, 176, 176, 176, 176, 207, 207, 218, 218, 225, 225, 225, 225, 258, 258, 258, 258, 281, 281, 662, 662, 662, 662, 664, 664, 671, 671, 672, 672, 672, 672, 1289, 1289, 1289, 1289, 1289, 1289, 2019, 2019, 2049, 2049, 2049, 2049]}, "dispersion_cm-1": {"(ζ, 0, 0)": {"ζ = 0": [-33, 0, 0, 0, 32, 51, 51, 64, 64, 65, 65, 67, 82, 83, 88, 95, 114, 114, 117, 139, 145, 153, 156, 156, 159, 160, 166, 166, 169, 173, 173, 177, 181, 189, 190, 201, 207, 208, 217, 221, 221, 248, 251, 251, 269, 273, 273, 278, 660, 662, 663, 663, 663, 664, 671, 671, 671, 672, 673, 673, 1290, 1290, 1290, 1290, 1290, 1291, 1984, 2014, 2032, 2034, 2036, 2036], "ζ = 3/4*": [19, 23, 34, 37, 40, 49, 59, 60, 65, 66, 77, 79, 81, 83, 88, 89, 98, 98, 134, 134, 140, 142, 152, 153, 156, 158, 162, 169, 170, 172, 176, 181, 184, 189, 194, 209, 209, 211, 214, 221, 229, 239, 249, 255, 260, 272, 273, 288, 661, 661, 662, 663, 664, 664, 671, 671, 671, 672, 673, 673, 1289, 1290, 1290, 1290, 1291, 1291, 1995, 2004, 2014, 2036, 2041, 2046], "ζ = 3/2": [9, 19, 23, 35, 44, 56, 58, 60, 66, 71, 76, 81, 81, 82, 84, 90, 97, 100, 132, 135, 138, 145, 148, 154, 155, 161, 162, 167, 167, 172, 176, 181, 185, 191, 191, 204, 211, 214, 215, 222, 228, 239, 246, 258, 262, 269, 273, 289, 661, 661, 663, 663, 664, 664, 671, 671, 671, 672, 673, 673, 1290, 1290, 1290, 1290, 1290, 1291, 1995, 2000, 2020, 2035, 2036, 2049]}, "(ζ, ζ, 0)": {"ζ = 0": [-33, 0, 0, 0, 32, 51, 51, 64, 64, 65, 65, 67, 82, 83, 88, 95, 114, 114, 117, 139, 145, 153, 156, 156, 159, 160, 166, 166, 169, 173, 173, 177, 181, 189, 190, 201, 207, 208, 217, 221, 221, 248, 251, 251, 269, 273, 273, 278, 660, 662, 663, 663, 663, 664, 671, 671, 671, 672, 673, 673, 1290, 1290, 1290, 1290, 1290, 1291, 1984, 2014, 2032, 2034, 2036, 2036], "ζ = 1/3*": [-4, 14, 25, 36, 40, 50, 54, 59, 63, 65, 75, 79, 80, 83, 86, 91, 104, 105, 128, 133, 142, 147, 148, 155, 155, 161, 167, 168, 170, 171, 174, 183, 184, 186, 192, 205, 210, 211, 214, 222, 225, 242, 249, 256, 264, 270, 273, 287, 660, 661, 663, 663, 664, 664, 671, 671, 671, 672, 673, 673, 1290, 1290, 1290, 1290, 1290, 1291, 1991, 2005, 2022, 2034, 2037, 2047], "ζ = 1/2": [9, 19, 23, 35, 44, 56, 58, 60, 66, 71, 76, 81, 81, 82, 84, 90, 97, 100, 132, 135, 138, 145, 148, 154, 155, 161, 162, 167, 167, 172, 176, 181, 185, 191, 191, 204, 211, 214, 215, 222, 228, 239, 246, 258, 262, 269, 273, 289, 661, 661, 663, 663, 664, 664, 671, 671, 671, 672, 673, 673, 1290, 1290, 1290, 1290, 1290, 1291, 1995, 2000, 2020, 2035, 2036, 2049]}, "(0, 0, ζ)": {"ζ = 0": [-32, 0, 0, 0, 32, 51, 51, 64, 64, 65, 65, 67, 82, 82, 88, 95, 114, 114, 118, 139, 145, 145, 156, 156, 160, 160, 166, 166, 169, 170, 173, 173, 181, 189, 189, 190, 208, 208, 217, 221, 221, 248, 251, 251, 273, 273, 278, 283, 662, 662, 663, 663, 663, 663, 671, 671, 671, 671, 672, 673, 1290, 1290, 1290, 1290, 1290, 1291, 2014, 2014, 2032, 2036, 2036, 2090], "ζ = 3/4*": [-12, 34, 34, 37, 53, 53, 57, 57, 75, 77, 77, 88, 94, 94, 103, 103, 106, 106, 131, 131, 137, 151, 151, 156, 156, 156, 157, 164, 164, 173, 180, 180, 196, 198, 198, 207, 209, 209, 217, 218, 232, 232, 254, 256, 256, 272, 272, 281, 661, 662, 662, 664, 664, 664, 671, 671, 671, 672, 672, 673, 1288, 1288, 1289, 1289, 1292, 1292, 2002, 2002, 2035, 2050, 2050, 2054], "ζ = 3/2": [27, 27, 48, 48, 48, 48, 74, 74, 74, 74, 77, 77, 109, 109, 117, 117, 117, 117, 136, 136, 151, 151, 151, 151, 155, 155, 167, 167, 167, 167, 176, 176, 176, 176, 207, 207, 218, 218, 225, 225, 225, 225, 258, 258, 258, 258, 281, 281, 662, 662, 662, 662, 664, 664, 671, 671, 672, 672, 672, 672, 1289, 1289, 1289, 1289, 1289, 1289, 2019, 2019, 2049, 2049, 2049, 2049]}}, "density_of_states": {"bin_width_cm-1": 200, "percent_of_modes": [48, 19, 0, 17, 0, 0, 8, 0, 0, 0, 8], "percent_imaginary": 0.2}, "mean_frequency_cm-1": null, "zero_point_energy_meV_per_atom": null, "vibrational_entropy_J_per_K_mol_atoms": null, "isochoric_heat_capacity_J_per_K_mol_atoms": null}, "measured": ["Measured on BaCN2 (tetragonal, I4/mcm): highest zone-centre phonon 1960 cm⁻¹ (powder, FT-IR)."], "ground_state": {"method": "r²SCAN", "program": "our DFT code", "energy_above_hull_meV_per_atom": 53, "magnetic_order": "none"}, "notes_on_the_results": {"notes": ["There are imaginary modes at 1 of the 4 wavevectors that were calculated. The lowest calculated mode is 33i cm⁻¹ at Γ. It has 60% of its kinetic energy on Ba and 40% on N, and moves the atoms mostly perpendicular to c. N moves furthest. So the crystal would distort at 0 K, unless zero-point motion prevents it. Heat can make such a structure stable, which harmonic phonons can't show.", "The sums over the modes don't count as values, since they need every mode to be real. With every imaginary mode, which is 0.2% of all, taken as a real one of the same size, the sums over the zone give a mean frequency of 487 cm⁻¹, a zero-point energy of 90.6 meV per atom, and at 298 K an entropy of 26.3 and a heat capacity of 17.8 J/(K·mol of atoms). The lowest gap in the spectrum runs from 290 to 660 cm⁻¹.", "The remaining notes are on the crystal's structure and ground state.", "The crystal lies 53 meV per atom above another structure of this formula, one from our own calculations in space group I4/mcm."]}, "run_times": {"this_property": ["Our DFT code, r²SCAN single point (24 atoms, 32 k-points): 19 s on 4 vCPUs (AMD EPYC).", "Our DFT code, r²SCAN single point, 57 runs: from 10 s (24 atoms, 32 k-points) to 29 s (48 atoms, 16 k-points) on 16 vCPUs (AMD EPYC), summing to 17 min.", "Our DFT code, r²SCAN DFPT permittivity and Born charges with their ground state (24 atoms, 32 k-points, further k-points of its own for the field's response): 37 s on 16 vCPUs (AMD EPYC).", "phonopy, phonon spectrum and thermal properties from given force constants (24 atoms): 4 s on 4 vCPUs (AMD EPYC).", "phonopy, phonon density of states from given force constants (24 atoms): 2 s on 4 vCPUs (AMD EPYC).", "phonopy, phonon dispersion from given force constants (24 atoms): 2 s on 4 vCPUs (AMD EPYC).", "Together these used 4.8 vCPU-hours."]}}